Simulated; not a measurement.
{"formula": "Cu2CdSnS4", "space_group": "I-42m", "property": "point defect", "of": {"defect": "Cu vacancy"}, "method": {"name": "HSE06 supercell at one k-point, with the atoms relaxed from where r²SCAN left them after a search in PBEsol, and corrected for its size, with r²SCAN's changes of energy in a larger supercell of 128 atoms", "program": "VASP 6.6.1, with our DFT code for the band gap and the permittivities, our DFT code for the step to the valence-band top and the gap's change on relaxing, and pydefect 0.10.1 for the correction", "known_error": "This sort of defect wasn't checked systematically, but donors' levels deeper than 0.1 eV were 0.3 eV from measured ones on average, and anion vacancies' 0.5 eV; those tests had no larger supercell and no relaxation in the hybrid. Any check of this hybrid's levels against measurement, here or in the notes, used r²SCAN's step from the supercell's highest filled level to the valence-band top. None was repeated with the hybrid's own step, which is used here. That step is calculated in our DFT code, and is taken to be the same in VASP."}, "notes": ["A shallow level's depth isn't the hybrid's own, since the model takes its mass and permittivity from the study in r²SCAN.", "The remaining notes are on the crystal's structure and ground state.", "r²SCAN puts Cu's and Ag's filled d levels too high, so such a compound's gap is typically 0.6 to 1.1 eV too narrow, and can close."], "caution": "Some of these results are doubtful; see the notes after them.", "structure": {"cell": {"a": 5.582, "c": 10.882}, "sites": [["Cu", "4d", 0, 0.5, 0.25], ["Cd", "2a", 0, 0, 0], ["Sn", "2b", 0, 0, 0.5], ["S", "8i", 0.2416, 0.2416, 0.3603]], "relaxed_in": "r²SCAN", "starting_structure": "a calculated one from the Materials Project"}, "values": {"host_band_gap_eV": 1.21, "stable_charges": [0, -1], "transition_levels": [{"charges": "0/-1", "above_valence_band_eV": 0.06, "below_conduction_band_eV": 1.15, "kind": "shallow acceptor"}]}, "ground_state": {"method": "r²SCAN", "program": "our DFT code", "energy_above_hull_meV_per_atom": 6, "magnetic_order": "none"}, "notes_on_the_results": {"notes": ["Charges from +1 to −1 were calculated, in a supercell of 48 atoms whose images lie 10.4 Å apart. There, at one mean-value k-point, away from Γ, VASP relaxed six defect structures with PBEsol, and then, with r²SCAN, the best at each charge that the defect held. A relaxation stops, often at its first step in the second functional, once it is predicted to gain under 4 meV more in the first or 8 meV in the second, and that gain is counted. One that runs out of steps may have up to 50 meV left. The size correction (after Kumagai and Oba) uses a static permittivity of 11.6 to 11.7 by axis, from our DFT code's perturbation theory with r²SCAN. That functional gives this crystal a direct gap of only 0.29 eV, so the permittivity is a rough one, from a coarse k-mesh that avoids the points of high symmetry.", "VASP then relaxed the perfect cell and two of the defect's structures in HSE06, on the same lattice. The perfect cell's atoms moved by up to 0.04 Å, which gained 0.15 eV, and the defect's structures were given the same moves beforehand. The valence-band top is the perfect cell's highest level, moved by HSE06's own step from its k-point to the true top. The gap of 1.21 eV is HSE06's by our DFT code on r²SCAN's structure, plus the 0.14 eV by which relaxing widened it in the crystal's own cell. These values leave out spin–orbit coupling, which narrows the ground state's gap by 0.03 eV. The step from the perfect cell's highest filled level to the valence-band top is 0.17 eV, by two HSE06 runs in our DFT code: the relaxed perfect supercell at its one k-point, and the crystal's own cell on a k-mesh, with its atoms given that part of the supercell's moves which keeps the crystal's symmetry. Having only one k-point shifts that level, usually downwards through the exact exchange, and counting the step from it cancels that error.", "With r²SCAN, VASP also relaxed the states that are stable or nearly so in a larger supercell, of 128 atoms whose images lie 15.6 Å apart, and corrected them likewise. That changed their energies by +0.01 eV at −1. HSE06 wasn't run in that cell, and its energies at those charges are given the same changes.", "As the Fermi level rises through the gap, the defect's charge goes from 0 to −1. (0/−1) is shallow: no deeper state of its hole was found, and a hydrogen-like model with a calculated band mass of 0.6 free-electron masses binds it by roughly 0.06 eV. No positive state was found to be stable in the gap.", "Counting from the valence-band top, the study from r²SCAN's energies, in HSE06's gap of 1.07 eV on r²SCAN's structure, has (0/−1) shallow, about 0.06 eV from the valence-band top by a hydrogen-like model.", "At a charge of −1, its 4 nearest S (at first 2.33 Å away) move about 0.05 Å inwards.", "In HSE06 some of the charge is in a band at a charge of 0, so that state is left out.", "The defect's own relaxation in HSE06 gained 0.02 eV at −1.", "These further numbers aren't settled. A state at a charge of 0 isn't counted, since some of the charge is in a band. If it is counted, then by HSE06's own states, at 0 and −1, (0/−1) lies 0.10 eV above the valence-band top. The energy of so spread a hole depends on the cell. At its one k-point, the perfect crystal's highest filled level lies 0.17 eV below the valence-band top, and the hole gains up to 0.13 eV by exchange with itself."]}, "run_times": {"this_property": ["Our DFT code, HSE06 single point with band energies (8 atoms, 5×5×5 k-mesh, bands at 2 k-points): 56 s on 16 vCPUs (AMD EPYC).", "Our DFT code, r²SCAN single point with band energies (8 atoms, 147 k-points, bands at 4 k-points): 10 s on 4 vCPUs (AMD EPYC).", "Our DFT code, r²SCAN DFPT permittivity and Born charges with their ground state (8 atoms, 75 k-points): 9.0 min on 4 vCPUs (AMD EPYC).", "Our DFT code, r²SCAN DFPT Γ-point phonons with their ground state (8 atoms, 75 k-points): 8.0 min on 16 vCPUs (AMD EPYC).", "pydefect, finite-size charge corrections, 7 runs: 2 to 3 s each on 4 vCPUs (AMD EPYC), summing to 15 s.", "Our DFT code, HSE06 single point of the perfect supercell for the step to the valence-band top (48 atoms, 1 k-point): 1.8 min on 16 vCPUs (Intel Xeon).", "Our DFT code, HSE06 single point with band edges, on the relaxed atoms, for the step to the valence-band top (8 atoms, 125 k-points): 90 s on 16 vCPUs (Intel Xeon).", "Our DFT code, HSE06 single point with band edges for the step to the valence-band top (8 atoms, 125 k-points): 28 s on 16 vCPUs (Intel Xeon).", "Its runs, timed or not, include those on the perfect crystal, and the semilocal search for the defect's structures."]}}